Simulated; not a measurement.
{"formula": "LaBiOSe2", "space_group": "P4/nmm", "property": "refractive index and optical absorption", "method": {"name": "r²SCAN with spin–orbit coupling, by independent particles, with the shift that would give HSE06's gap without the coupling, and without excitons, local fields or phonons", "program": "dft", "known_error": "In our tests it missed 15 measured gaps of compounds of Tl, Pb or Bi by 0.4 eV on average, mostly too low, and eight refractive indices were 4% too high."}, "notes": ["Each transition is smeared by 0.1 eV, which limits how well an onset is placed.", "Local fields would lower the index and the absorption most for light polarised perpendicular to its layers. In our tests on four layered semiconductors, that index less the one within the layers was 0.2 to 0.6 too high, so a large birefringence may be half the real one, and a small one many times too small or of the wrong sign. r²SCAN misplaces the f levels of La, so the transitions from or to them are unreliable.", "The remaining notes are on the crystal's structure and ground state.", "The ground state's two gaps alone don't show whether spin–orbit coupling has inverted the bands.", "Without spin–orbit coupling, the gap in r²SCAN+rVV10 of a compound of Pb, Bi or Po can be far wider than the real one, as it is in PbTe and Bi₂Te₃.", "With spin–orbit coupling a gap in r²SCAN+rVV10 is usually too narrow, unless the bands are inverted, so it needn't be nearer the real one than the gap without."], "structure": {"origin_choice": 2, "cell": {"a": 4.122, "c": 14.644}, "sites": [["La", "2c", 0.25, 0.25, 0.0829], ["Bi", "2c", 0.25, 0.25, 0.6328], ["O", "2a", 0.75, 0.25, 0], ["Se", "2c", 0.25, 0.25, 0.3978], ["Se", "2c", 0.25, 0.25, 0.8121]], "relaxed_in": "r²SCAN+rVV10", "starting_structure": "a calculated one from the Materials Project"}, "values": {"refractive_index_at_long_wavelengths": 4.44, "electronic_permittivity": 20.7, "refractive_index_at_589_nm": 2.8, "refractive_index_at_589_nm_by_polarisation": {"across c": 2.56, "along c": 3.3}, "birefringence_at_long_wavelengths": 2.101, "birefringence_at_589_nm": 0.738, "abbe_number": null, "onset_of_direct_absorption_at_1_per_μm_eV": 0.47, "onset_above_band_gap_eV": 0.0, "onset_of_direct_absorption_at_10_per_μm_eV": 1.01, "direct_absorption_at_589_nm_per_μm": 50, "efficiency_of_an_ideal_solar_cell_0.5_μm_thick_by_direct_absorption_percent": 13.4}, "ground_state": {"method": "r²SCAN+rVV10", "program": "dft", "energy_above_hull_meV_per_atom": 0, "magnetic_order": "none"}, "notes_on_the_results": {"notes": ["Every transition is moved up by 0.13 eV, which without the coupling would make the least direct gap 1.02 eV, as in HSE06. The coupling narrows r²SCAN's least direct gap by 0.55 eV, to 0.34 eV, which the shift makes 0.47 eV. It narrows r²SCAN's band gap by 0.55 eV, and the same change turns the 1.02 eV in HSE06 into 0.47 eV.", "Some polarisation reaches 1 per μm at 0.47 eV, and at 1.24 eV all of them do, a spread of 0.77 eV. By axis, it is first reached at 0.47 eV across c and 1.24 eV along c.", "Up to 7 eV, the mean ε₂, smoothed, has peaks of 11 at 0.6 eV, 24 at 1.6 eV and 8.6 at 4.3 eV.", "Light of 589 nm lies above the direct gap, so the index there is the real part of a complex one, which we haven't tested and which can change fast with the wavelength. The mean index doesn't rise from 656 nm to 486, where it is 3.84 and 2.04, so it has no Abbe number.", "The mean indices, the absorption, its onsets and the efficiency are from n and k averaged over the three principal polarisations, whose permittivities are the eigenvalues of the complex tensor. The electronic permittivity is the mean of those eigenvalues in the static limit, and so needn't be the mean index squared. At 589 nm the three polarisations have indices of 2.56, 2.56 and 3.30, and coefficients 4πk/λ of 70, 70 and 11 per μm. Where the polarisations differ much, a real film or powder can be far from their mean, depending on its grains' size and orientation. Strong transitions at lower photon energies push at least one polarisation's ε₁ near or below zero there. Local fields and those transitions' lifetimes would move and weaken that resonance, so the values at this wavelength are only rough.", "Sunlight (AM1.5G) offers 66.8 mA/cm² above the band gap of 0.47 eV, of which a film 500 nm thick on a mirror, with no reflection at its front, absorbs 66.5. With only the radiative loss of a perfect absorber with that gap, a film's efficiency would be 13.4%.", "Without the coupling, by the same functional and shift, absorption would reach 1 per μm at 1.02 eV, which is at its band gap of 1.02 eV; the spread between polarisations would be 0.63 eV; at 589 nm the absorption would be 50 per μm and the index 3.50; a film's efficiency would be 30.8%."]}, "run_times": {"this_property": ["r²SCAN single point, 2 runs (10 atoms): 3 s (32 k-points) and 19 s (243 k-points) on 4 vCPUs (AMD EPYC).", "r²SCAN single point with band energies, 3 runs (10 atoms, 128 k-points): from 7 s (bands at 14 k-points) to 39 s (bands at 79 k-points) on 4 vCPUs (AMD EPYC), summing to 56 s.", "HSE06 single point with band energies (10 atoms, 98 k-points, bands at 2 k-points): 2.3 min on 16 vCPUs (AMD EPYC).", "r²SCAN+SOC single point with band energies (10 atoms, 64 k-points, with a search for the band edges): 1.9 min on 16 vCPUs (AMD EPYC).", "r²SCAN+SOC ground state and band symmetries (10 atoms, 72 k-points): 32 s on 16 vCPUs (AMD EPYC).", "r²SCAN+SOC single point with independent-particle optics (10 atoms, 200 k-points, 1,600-point k-mesh for the optics, 140 empty bands): 29 min on 16 vCPUs (AMD EPYC).", "r²SCAN single point with independent-particle optics (10 atoms, 200 k-points, 1,600-point k-mesh for the optics, 70 empty bands): 56 s on 16 vCPUs (AMD EPYC).", "r²SCAN single point with independent-particle optics (10 atoms, 144 k-points, 70 empty bands): 2.5 min on 4 vCPUs (AMD EPYC).", "Together these used 9.6 vCPU-hours."]}}